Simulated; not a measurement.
{"formula": "Ca5Ta4O15", "space_group": "P-3c1", "property": "Seebeck coefficient against doping and temperature", "of": {"carriers": "holes"}, "method": {"name": "Boltzmann equation at a constant relaxation time, on r²SCAN's bands with spin–orbit coupling", "program": "The DFT code and BoltzTraP2 26.3.1", "known_error": "In our only tests with gaps over 1 eV in r²SCAN, on three oxides and TiCoSb, whose gaps reach 2.2 eV, it fell short of all 14 measured coefficients, typically by a third. Our checks add no k-points between the lines that a note describes, so a value can occasionally be off by several times what they show, above all where many bands cross near an edge, as in a supercell."}, "notes": ["Each mass is that of one parabolic band with as many holes and the same conductivity or Seebeck coefficient.", "The values without an axis are for grains of all orientations side by side.", "While one sign of carrier conducts, the coefficient depends on how the relaxation time changes with energy, and not on its length. The second set of values has scattering in proportion to the density of states, which in doped crystals missed measurements by more, nearly always falling short, and sometimes had the wrong sign.", "The highest power factor is sought among the dopings of 10¹⁷ to 10²¹ per cm³ that give the coefficient the carriers' own sign, and leave the Fermi level within 0.5 eV of the gap.", "Doping only moves the Fermi level in the static crystal's bands, which is crude at 10²¹ per cm³. Phonon drag and polarons are left out, and whether the crystal can be so doped or so heated isn't calculated.", "The remaining notes are on the crystal's structure and ground state.", "In a wide-gap oxide of Ti, V, Nb, Ta, Mo or W, the gap in r²SCAN is typically 0 to 15% below the measured edge of absorption, by our tests."], "caution": "Some of these results are doubtful; see the notes after them.", "values": {"net_doping_per_cm3": [1e+18, 1e+19, 1e+20, 1e+21], "seebeck_coefficient_microvolt_per_K": {"300 K": [790, 591, 393, 195], "600 K": [851, 653, 455, 257], "900 K": [889, 690, 492, 294]}, "seebeck_coefficient_with_scattering_by_density_of_states_microvolt_per_K": {"300 K": [762, 564, 365, 170], "600 K": [839, 640, 442, 246], "900 K": [884, 686, 488, 290]}, "seebeck_coefficient_by_axis_microvolt_per_K": {"a": {"300 K": [786, 587, 389, 190], "600 K": [847, 649, 450, 252], "900 K": [886, 688, 489, 292]}, "c": {"300 K": [null, null, null, null], "600 K": [null, null, null, null], "900 K": [null, null, null, null]}}, "conductivity_over_relaxation_time_1e18_per_ohm_m_s": {"300 K": [null, null, null, null], "600 K": [null, null, null, null], "900 K": [null, null, null, null]}, "conductivity_over_relaxation_time_by_axis_1e18_per_ohm_m_s": {"a": {"300 K": [0.0025, 0.025, 0.25, 2.2], "600 K": [0.0014, 0.014, 0.14, 1.3], "900 K": [0.00098, 0.0098, 0.098, 0.94]}, "c": {"300 K": [null, null, null, null], "600 K": [null, null, null, null], "900 K": [null, null, null, null]}}, "fermi_level_below_the_valence_band_top_eV": {"300 K": [-0.19, -0.13, -0.07, -0.01], "600 K": [-0.43, -0.32, -0.2, -0.07], "900 K": [-0.69, -0.51, -0.33, -0.15]}, "conductivity_mass_in_electron_masses": {"300 K": [null, null, null, null], "600 K": [null, null, null, null], "900 K": [null, null, null, null]}, "seebeck_mass_in_electron_masses": {"300 K": [9.9, 9.9, 9.8, 9.2], "600 K": [8.0, 8.0, 8.0, 7.7], "900 K": [7.1, 7.1, 7.1, 7.0]}, "highest_power_factor_over_relaxation_time_1e10_W_per_m_K2_s": {"300 K": null, "600 K": null, "900 K": null}, "doping_at_that_power_factor_per_cm3": {"300 K": null, "600 K": null, "900 K": null}, "seebeck_coefficient_at_that_power_factor_microvolt_per_K": {"300 K": null, "600 K": null, "900 K": null}, "gap_of_these_bands_eV": 4.14}, "structure": {"cell": {"a": 5.506, "c": 22.698}, "sites": [["Ca", "2a", 0, 0, 0.25], ["Ca", "4d", "1/3", "2/3", 0.0194], ["Ca", "4d", "1/3", "2/3", 0.3671], ["Ta", "4c", 0, 0, 0.0927], ["Ta", "4d", "1/3", "2/3", 0.198], ["O", "6f", 0.4251, 0, 0.25], ["O", "12g", 0.0657, 0.3339, 0.444], ["O", "12g", 0.0823, 0.3248, 0.6549]], "relaxed_in": "r²SCAN", "starting_structure": "a guess, made by putting other elements into another crystal's structure, and relaxing or resizing it with learned potentials"}, "ground_state": {"method": "r²SCAN", "program": "dft", "energy_above_hull_meV_per_atom": 3, "magnetic_order": "none"}, "notes_on_the_results": {"notes": ["The holes are so heavy that they may hop rather than move in bands, which the calculation assumes.", "The bands have a gap of 4.14 eV, against a gap of 4.22 eV without spin–orbit coupling.", "The sums count the calculated bands' states within 1.2 eV of the band edges, with BoltzTraP2's limit on the Fermi function's argument (fd._FD_XMAX) set to 60. For the second set, our script finds the mean squared velocity at each energy in bins of 0.005 meV, on up to eight randomly shifted k-meshes.", "BoltzTraP2 interpolated the bands from 116 k-points that symmetry leaves distinct, and misses further points near the edges by about 5 meV. The crystal's lattice planes lie up to 22.7 Å apart, so each k-point near a band edge was put on a line of 16 across the zone, at right angles to those planes. As a check, the sums were repeated with lines of half as many, and with a Fourier series that is smoother from one line to the next, each time with other random shifts. That changes the given tables of Seebeck coefficients and conductivities by 4% or less, with a coefficient's size taken as at least 86 μV/K and at most 500. Any that it changes by over 5%, or doesn't give, is null, as is an axis's coefficient wherever its conductivity is. So is any mass or power factor that rests on one, or itself changes by over 10%, or whose best doping isn't settled.", "The remaining notes are on the crystal's structure and ground state.", "Learned potentials relaxed some other structures of this formula and put them higher, and DFT didn't calculate them, so one may still be lower."]}, "run_times": {"this_property": ["r²SCAN+SOC single point with band energies, 2 runs (48 atoms, 16 k-points): 70 s (bands at 45 k-points) and 89 s (bands at 16 k-points) on 16 vCPUs.", "r²SCAN+SOC single point with band energies (48 atoms, 16 k-points, bands at 101 k-points): 12 min on 16 vCPUs (Intel Xeon).", "BoltzTraP2, band interpolation and Boltzmann transport, 3 runs (48 atoms, 46 bands): from 41 s (60 irreducible k-points) to 2.2 min (116 irreducible k-points) on 4 vCPUs (AMD EPYC), summing to 4.7 min.", "Together these used 4.3 vCPU-hours."]}}